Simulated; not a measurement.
{"series": "Guests put into the same voids of amorphous Ta₄N, in which only the guest changes", "guest": "Re", "host": "amorphous Ta₄N", "what": "One extra Re atom, put in turn into each cell's roomiest void and the roomiest that lies 4.5 Å or more from that, and the lowest way that was found out of the place in which it comes to rest. That can be the site of a host atom, which it has pushed away. These are single hops, often uphill or with neighbours moving too, and not a path across the film.", "method": "Plane-wave PAW DFT in our DFT code, in neutral cells at the host's own lattice, with a Gaussian smearing of 0.1 eV and no vibrational terms. r²SCAN relaxed the atoms to about 0.025 eV/Å, and ran climbing-image elastic bands to 0.06, at the one k-point (¼, ¼, ¼) and without the program's default test that a top has only one unstable direction. Its energies are single points with a search for lower electronic states, on a shifted 2×2×2 mesh, with a smooth cutoff centred on 510 eV, and are extrapolated to no smearing. PBEsol and RPBE have the same structures, scaled to the host's volume in that functional, with no relaxation or search of their own, so a very low barrier can come out negative. They start from r²SCAN's state, or for a foreign guest from V to Ni afresh, with a moment on it.", "search": "The learned potential PET-MAD-S 1.6 let the guest fall, up to six times, to any lower state that it found within 2 Å or behind a barrier under 0.3 eV. It then pulled it in up to 16 directions until it rested in a well 2 Å or more away, and relaxed up to six of those paths. r²SCAN ran up to four of the lowest. From r²SCAN's start, another learned potential then made bands to up to 32 points around the guest, and r²SCAN ran up to three of the lowest. Where r²SCAN met a lower start, both searches proposed again from there, for up to six rounds in all. r²SCAN's lowest band from the last start that moves the guest 1.8 Å or more is given, with any that ends in a well preferred. In 2 of the voids a like guest's result pointed to a much lower path or site, so its path, or its whole structure with this guest in its place, was tried too, with more rounds from any lower start. ", "definitions": "The solution energy is the cell's with the guest, less the host's and that of an atom of the guest's element. Where the host relaxed to a lower state once the guest was taken out, that state is the reference (host_settled_by_eV). The barrier is the path's top over its start, and the top over the element is the sum of those two. Any settling of the glass along the path counts in its top and end. An element's reference is its crystal, relaxed in each functional: hexagonal close-packed Re. A rate is (kT/h) exp(−barrier/kT), with that prefactor assumed, for a guest that is already at the start. It ignores the hop back, and so is no rate of diffusion. Neighbours lie within 0.45 Å of the sum of the two covalent radii. Charges and volumes are Bader's, and are null where the program warned of unstable basins at or beside the guest, and for Be, whose charges proved erratic. Moments are Hirshfeld's, and in a host that is otherwise no magnet a small one on the cell alone may be an artefact. atoms_near lists those within 3.6 Å of the guest, by their x, y and z from it in Å. band is at the one k-point, and gives each image's distance of the guest from its start in Å, and its energy in eV. Of the other bands, an unfinished one was usually stopped as too high, so its top is no saddle, and one to no well ends under 0.05 eV below its top. band's_warnings are the program's own codes. estimated_change_at_a_relaxed_volume_eV comes from the pressures and the bulk modulus, and isn't included in any value.", "lab_check": "This missed its check. It rests on three loose measurements of Cu's activation energy, with a mark of 25% on average. The last probably includes the energy of solution, and our mean top over the element is 58% under it. We found no value that we could use for amorphous Ta–N, Ta–Si–N, Ti–Si–N, W–N or a carbide. In 32 scored cases in metallic glasses the same barrier was on average 53% off, and too low in all. So these single hops' barriers and rates shouldn't be taken for those of long-range diffusion. No solution energy was checked.", "known_errors": "Sites differ, so in nitrides and carbides a case's mean solution energy has a standard error of about 0.24 eV (34% of its typical size), and its mean barrier one of 0.23 eV (18%). In other hosts those are 0.16 eV (26%) and 0.18 eV (16%). A missed path leaves a barrier too high, and a missed site leaves a solution energy too high and usually its barrier too low. A settling of the glass that no run exposed counts as binding, and leaves a solution energy too low. The later rounds of the search lowered the first round's top by over 0.1 eV in 161 of 791 voids. In 5% of hops the motion across the top is chiefly the host's, so the barrier of the guest's own step may differ. In 15 cases, a search twice as hard from another seed moved 90 solution energies by a mean of 0.24 eV (31% of their mean size): 22 down and 14 up by over 0.1 eV, and at worst by 2.0. It moved 88 barriers by a mean of 0.29 eV (22% of their mean size): 22 down and 24 up by over 0.1 eV, and at worst by 2.5. It moved those 15 cases' mean barriers by a mean of 0.16 eV (12% of their mean size). Going from the one k-point to the mesh moved 1309 barriers of voids and vacancies by a mean of 0.05 eV (5% of their mean size), and a 3×3×3 mesh then moved 16 voids' barriers by a mean of 0.02 eV (1% of their mean size). VASP's r²SCAN, on the same structures, differed from 23 barriers by a mean of 0.005 eV (0.5% of their mean size). The test of a top's order left 13 voids' barriers unchanged, 12 of them in metallic glasses. Three more, in trial cells of nitrides, gave no comparison, as the repeat found a lower start. No larger cell was tried.", "the_host": {"cells": "3 periodic cells with no surface, chosen from four or five for a low energy and no strong Bragg peak, though so small a cell can be partly ordered or demixed. Learned potentials quenched them from the melt (NEP89, under 1 GPa, at about 200 K/ps; PET-MAD-S 1.6 at about 300 K/ps), with springs to keep hot anions from pairing. The learned PET-MAD-S 1.6 annealed each briefly and kept whichever of 650 or more local disturbances, swaps of unlike atoms among them, lowered it, and r²SCAN relaxed it to about zero stress. Such a glass can still settle further, and a deposited film can be more porous, less pure or crystalline.", "atoms_in_a_cell": {"N": 20, "Ta": 80}, "in_r²SCAN_without_spin": {"density_g_cm3": 15.5, "one_cell's_rough_bulk_modulus_GPa": 220, "states_at_the_Fermi_level_per_eV_and_atom": 0.56, "mean_Bader_charges_e": {"N": -1.79, "Ta": 0.45}}}, "over_the_voids": {"solution_energy_eV": {"count": 6, "mean": {"r²SCAN": -0.43, "PBEsol": -0.3, "RPBE": -0.32}, "r²SCAN's_range": [-1.25, 0.82], "r²SCAN's_standard_error": 0.3, "methods'_agreement_beyond_0.05_eV": {"on_each_member's_sign": {"agree": 5, "disagree": 1}, "on_each_pair's_order": {"agree": 15, "disagree": 0}}}, "barrier_eV": {"count": 6, "mean": {"r²SCAN": 2.43, "PBEsol": 2.39, "RPBE": 2.27}, "r²SCAN's_range": [1.52, 3.74], "r²SCAN's_standard_error": 0.33, "methods'_agreement_beyond_0.05_eV": {"on_each_member's_sign": {"agree": 6, "disagree": 0}, "on_each_pair's_order": {"agree": 12, "disagree": 1, "too_close_to_tell": 2}}}, "top_over_the_element_eV": {"count": 6, "mean": {"r²SCAN": 2.0, "PBEsol": 2.09, "RPBE": 1.95}, "r²SCAN's_range": [1.33, 2.5], "r²SCAN's_standard_error": 0.19, "methods'_agreement_beyond_0.05_eV": {"on_each_member's_sign": {"agree": 6, "disagree": 0}, "on_each_pair's_order": {"agree": 13, "disagree": 0, "too_close_to_tell": 2}}}}, "voids": [{"cell": 1, "solution_energy_eV": {"r²SCAN": -0.95, "PBEsol": -0.86, "RPBE": -0.84}, "barrier_eV": {"r²SCAN": 2.55, "PBEsol": 2.71, "RPBE": 2.49}, "top_over_the_element_eV": {"r²SCAN": 1.59, "PBEsol": 1.86, "RPBE": 1.66}, "end_over_start_eV": {"r²SCAN": 2.1, "PBEsol": 2.11, "RPBE": 1.97}, "log10_of_the_hop's_rate_per_s": {"100 °C": {"r²SCAN": -21.5, "PBEsol": -23.8, "RPBE": -20.8, "spread": 3.0}, "400 °C": {"r²SCAN": -5.9, "PBEsol": -7.2, "RPBE": -5.5, "spread": 1.7}}, "in_r²SCAN": {"start's_distance_from_the_void_Å": 1.0, "at_the_start": {"neighbours": {"Ta": {"count": 12, "shortest_Å": 2.55, "mean_Å": 2.95}}, "charge_e": -1.63, "volume_Å³": 22.2, "moment_μB": 0.0, "atoms_near": "Ta -1.17 -2.01 1.06; Ta -1.07 0.42 -2.37; Ta 2.64 -0.19 -0.32; Ta 1.27 2.17 1.06; Ta 0.60 -1.88 -1.98; Ta -1.43 2.49 0.07; Ta -2.94 0.17 -0.21; Ta 1.25 -0.83 2.66; Ta -1.22 0.69 2.80; Ta 1.60 -2.70 0.53; Ta 1.15 2.43 -1.86; N 0.99 1.22 3.02; N -2.75 1.45 1.40; N -0.78 -1.43 3.09; Ta -2.19 -2.17 -1.65"}, "host_atoms_displaced_over_1_Å_at_the_start": {"N": 2}, "rise_in_the_cell's_pressure_on_insertion_GPa": 1.88, "estimated_change_at_a_relaxed_volume_eV": {"solution_energy": -0.08, "barrier": -0.11}, "at_the_top": {"neighbours": {"Ta": {"count": 10, "shortest_Å": 2.4, "mean_Å": 2.89}}, "charge_e": -1.5, "volume_Å³": 22.7, "moment_μB": 0.0, "atoms_near": "Ta -0.39 2.28 -0.63; Ta 1.54 -0.98 1.61; Ta -0.95 -2.46 -0.50; Ta -2.59 -0.14 -0.76; Ta -0.59 -0.46 -2.71; Ta 2.42 0.81 -1.27; Ta -0.03 1.69 2.36; N 1.15 -2.95 0.21; Ta 2.01 -2.11 -1.47; Ta 2.36 1.95 1.25; Ta -2.57 1.91 1.40; N -1.07 3.25 1.11"}, "moving_most_across_the_top": "the guest", "at_the_end": {"neighbours": {"Ta": {"count": 12, "shortest_Å": 2.51, "mean_Å": 3.0}}, "charge_e": -1.61, "volume_Å³": 22.4, "moment_μB": 0.0}, "jump_Å": 3.38, "neighbours_left_behind": 7, "other_atoms_that_moved_over_1_Å": [], "band": [[0.0, 0.0], [0.1, 0.17], [0.4, 0.87], [1.1, 2.24], [1.6, 2.49], [2.1, 2.53], [2.6, 2.49], [2.9, 2.35], [3.1, 2.21], [3.4, 1.97]], "other_bands'_tops_eV": ["2.53", "2.55", "3.74 (unfinished)", "3.79 (unfinished)"], "moved_with_spin": false, "rise_in_the_cell's_pressure_from_start_to_top_GPa": 1.02}}, {"cell": 1, "solution_energy_eV": {"r²SCAN": -0.73, "PBEsol": -0.63, "RPBE": -0.56}, "barrier_eV": {"r²SCAN": 2.61, "PBEsol": 2.59, "RPBE": 2.41}, "top_over_the_element_eV": {"r²SCAN": 1.88, "PBEsol": 1.96, "RPBE": 1.85}, "end_over_start_eV": {"r²SCAN": 2.48, "PBEsol": 2.49, "RPBE": 2.36}, "log10_of_the_hop's_rate_per_s": {"100 °C": {"r²SCAN": -22.3, "PBEsol": -22.1, "RPBE": -19.7, "spread": 2.6}, "400 °C": {"r²SCAN": -6.4, "PBEsol": -6.3, "RPBE": -4.9, "spread": 1.5}}, "in_r²SCAN": {"start's_distance_from_the_void_Å": 0.8, "at_the_start": {"neighbours": {"Ta": {"count": 12, "shortest_Å": 2.59, "mean_Å": 2.99}}, "charge_e": -1.46, "volume_Å³": 22.1, "moment_μB": 0.0, "atoms_near": "Ta -2.11 1.50 -0.04; Ta 1.47 2.19 -0.14; Ta 1.13 -0.20 2.39; Ta -2.06 -1.75 0.13; Ta 1.72 0.04 -2.11; Ta -0.69 1.63 -2.36; Ta 1.90 -2.37 -0.17; Ta -1.89 -0.18 2.40; N -0.40 -3.11 0.10; Ta 3.12 -0.04 0.43; Ta -0.49 2.65 1.94; Ta -0.28 -2.72 -2.00"}, "host_atoms_displaced_over_1_Å_at_the_start": {"N": 2, "Ta": 1}, "rise_in_the_cell's_pressure_on_insertion_GPa": 1.0, "estimated_change_at_a_relaxed_volume_eV": {"solution_energy": -0.02, "barrier": -0.06}, "at_the_top": {"neighbours": {"Ta": {"count": 11, "shortest_Å": 2.45, "mean_Å": 2.93}}, "charge_e": -1.35, "volume_Å³": 20.8, "moment_μB": 0.0}, "moving_most_across_the_top": "the guest", "at_the_end": {"neighbours": {"Ta": {"count": 11, "shortest_Å": 2.44, "mean_Å": 2.91}}, "charge_e": -1.37, "volume_Å³": 21.1, "moment_μB": 0.0}, "jump_Å": 2.31, "neighbours_left_behind": 6, "other_atoms_that_moved_over_1_Å": [], "band": [[0.0, 0.0], [0.4, 0.5], [0.9, 1.3], [1.5, 2.03], [2.1, 2.57], [2.4, 2.52], [2.3, 2.48]], "other_bands'_tops_eV": ["3.15", "3.56 (unfinished)", "3.86 (unfinished)"], "proposed_paths_that_gave_no_band": 1, "moved_with_spin": false, "rise_in_the_cell's_pressure_from_start_to_top_GPa": 0.94}}, {"cell": 2, "doubts": ["Some of these results are doubtful; see the notes after them."], "solution_energy_eV": {"r²SCAN": 0.82, "PBEsol": 0.79, "RPBE": 0.78}, "barrier_eV": {"r²SCAN": 1.52, "PBEsol": 1.56, "RPBE": 1.35}, "top_over_the_element_eV": {"r²SCAN": 2.34, "PBEsol": 2.34, "RPBE": 2.13}, "end_over_start_eV": {"r²SCAN": 0.93, "PBEsol": 0.95, "RPBE": 0.93}, "log10_of_the_hop's_rate_per_s": {"100 °C": {"r²SCAN": -7.6, "PBEsol": -8.1, "RPBE": -5.4, "spread": 2.7}, "400 °C": {"r²SCAN": 1.8, "PBEsol": 1.5, "RPBE": 3.0, "spread": 1.5}}, "in_r²SCAN": {"start's_distance_from_the_void_Å": 1.2, "at_the_start": {"neighbours": {"N": {"count": 1, "shortest_Å": 2.15, "mean_Å": 2.15}, "Ta": {"count": 10, "shortest_Å": 2.46, "mean_Å": 2.9}}, "charge_e": -1.05, "volume_Å³": 20.7, "moment_μB": 0.0, "atoms_near": "N -1.34 0.52 1.60; Ta 1.78 -1.43 0.92; Ta -0.41 2.12 -1.50; Ta -2.62 0.46 -0.10; Ta 0.56 0.61 2.59; Ta 2.02 0.60 -1.80; N -1.97 -0.32 -2.06; Ta -1.19 -1.68 2.01; Ta 1.06 -2.22 -1.93; Ta -1.95 -2.28 -1.18; N 0.77 -0.53 -3.11; Ta 1.67 2.80 0.25; Ta -1.03 2.74 1.47; N -3.00 -1.66 0.80; N 0.64 -2.94 1.85"}, "host_atoms_displaced_over_1_Å_at_the_start": {"N": 1}, "rise_in_the_cell's_pressure_on_insertion_GPa": 2.18, "estimated_change_at_a_relaxed_volume_eV": {"solution_energy": -0.11, "barrier": -0.09}, "at_the_top": {"neighbours": {"N": {"count": 1, "shortest_Å": 2.27, "mean_Å": 2.27}, "Ta": {"count": 9, "shortest_Å": 2.51, "mean_Å": 2.88}}, "charge_e": -1.01, "volume_Å³": 20.8, "moment_μB": 0.0}, "moving_most_across_the_top": "N, 2.7 Å from the guest", "at_the_end": {"neighbours": {"N": {"count": 2, "shortest_Å": 2.1, "mean_Å": 2.19}, "Ta": {"count": 10, "shortest_Å": 2.5, "mean_Å": 2.89}}, "charge_e": -0.83, "volume_Å³": 19.9, "moment_μB": 0.0}, "jump_Å": 2.03, "neighbours_left_behind": 5, "other_atoms_that_moved_over_1_Å": ["N 1.8"], "band": [[0.0, 0.0], [0.6, 0.62], [1.1, 0.62], [1.2, 0.82], [1.2, 1.47], [1.2, 0.96], [1.4, 0.77], [1.4, 0.59], [1.9, 0.51], [1.7, 0.94], [2.0, 0.99]], "band's_warnings": ["neb_end_point"], "other_bands'_tops_eV": ["2.06", "2.04 (unfinished)", "2.47 (unfinished)"], "moved_with_spin": false, "rise_in_the_cell's_pressure_from_start_to_top_GPa": 0.8}, "notes_on_the_results": {"doubts": ["The motion across the top is chiefly that of other atoms, so the barrier of the hopping atom's own step may differ."]}}, {"cell": 2, "solution_energy_eV": {"r²SCAN": -1.25, "PBEsol": -1.03, "RPBE": -1.09}, "barrier_eV": {"r²SCAN": 3.74, "PBEsol": 3.54, "RPBE": 3.44}, "top_over_the_element_eV": {"r²SCAN": 2.5}, "end_over_start_eV": {"r²SCAN": 2.42, "PBEsol": 2.3, "RPBE": 2.29}, "log10_of_the_hop's_rate_per_s": {"100 °C": {"r²SCAN": -37.6, "PBEsol": -35.0, "RPBE": -33.6, "spread": 4.0}, "400 °C": {"r²SCAN": -14.9, "PBEsol": -13.4, "RPBE": -12.6, "spread": 2.3}}, "in_r²SCAN": {"start's_distance_from_the_void_Å": 0.4, "at_the_start": {"neighbours": {"Ta": {"count": 11, "shortest_Å": 2.48, "mean_Å": 2.85}}, "charge_e": -1.75, "volume_Å³": 21.5, "moment_μB": 0.0}, "host_atoms_displaced_over_1_Å_at_the_start": {}, "rise_in_the_cell's_pressure_on_insertion_GPa": 1.79, "estimated_change_at_a_relaxed_volume_eV": {"solution_energy": -0.07, "barrier": -0.13}, "at_the_top": {"neighbours": {"Ta": {"count": 11, "shortest_Å": 2.49, "mean_Å": 2.97}}, "charge_e": -1.39, "volume_Å³": 22.5, "moment_μB": 0.0, "atoms_near": "Ta -1.78 -1.71 -0.31; Ta 0.85 1.83 -1.52; Ta 1.22 -1.04 2.13; Ta -1.63 0.38 -2.15; Ta 2.77 0.48 0.11; Ta 0.69 1.73 2.30; Ta -1.61 -0.21 2.56; Ta 2.03 -2.46 0.05; Ta -3.31 0.76 0.15; N -2.97 -1.04 1.27; Ta 2.16 -0.89 -2.51; Ta -1.86 2.47 1.49"}, "moving_most_across_the_top": "the guest", "at_the_end": {"neighbours": {"Ta": {"count": 11, "shortest_Å": 2.54, "mean_Å": 2.86}}, "charge_e": -1.56, "volume_Å³": 22.0, "moment_μB": 0.0}, "jump_Å": 2.33, "neighbours_left_behind": 5, "other_atoms_that_moved_over_1_Å": ["Ta 2.3", "Ta 2.1"], "band": [[0.0, 0.0], [0.1, 0.24], [0.2, 0.82], [0.3, 1.48], [0.4, 2.39], [0.5, 3.06], [0.8, 3.32], [1.3, 3.71], [2.0, 2.89], [2.3, 2.65], [2.3, 2.44]], "other_bands'_tops_eV": ["3.83", "3.91", "3.93", "3.91 (unfinished)", "3.93 (unfinished)", "4.13 (unfinished)"], "moved_with_spin": false, "rise_in_the_cell's_pressure_from_start_to_top_GPa": 1.2}}, {"cell": 3, "solution_energy_eV": {"r²SCAN": -0.31, "PBEsol": -0.15, "RPBE": -0.22}, "barrier_eV": {"r²SCAN": 1.63, "PBEsol": 1.57, "RPBE": 1.61}, "top_over_the_element_eV": {"r²SCAN": 1.33, "PBEsol": 1.42, "RPBE": 1.39}, "end_over_start_eV": {"r²SCAN": 1.12, "PBEsol": 1.07, "RPBE": 1.06}, "log10_of_the_hop's_rate_per_s": {"100 °C": {"r²SCAN": -9.2, "PBEsol": -8.3, "RPBE": -8.9, "spread": 0.9}, "400 °C": {"r²SCAN": 0.9, "PBEsol": 1.4, "RPBE": 1.1, "spread": 0.5}}, "in_r²SCAN": {"start's_distance_from_the_void_Å": 0.3, "at_the_start": {"neighbours": {"Ta": {"count": 10, "shortest_Å": 2.49, "mean_Å": 2.76}}, "charge_e": -1.64, "volume_Å³": 20.5, "moment_μB": 0.0}, "host_atoms_displaced_over_1_Å_at_the_start": {}, "rise_in_the_cell's_pressure_on_insertion_GPa": 2.07, "estimated_change_at_a_relaxed_volume_eV": {"solution_energy": -0.09, "barrier": 0.02}, "at_the_top": {"neighbours": {"Ta": {"count": 11, "shortest_Å": 2.48, "mean_Å": 3.0}}, "charge_e": -1.4, "volume_Å³": 22.9, "moment_μB": 0.0, "atoms_near": "Ta -0.15 1.68 -1.82; Ta -2.48 0.48 0.13; Ta -0.93 -1.92 1.44; Ta 1.78 2.05 0.57; Ta 1.02 -2.46 -1.26; Ta 2.82 -0.07 -1.00; N 2.81 0.10 1.13; Ta 1.93 -1.96 1.32; Ta -2.06 -2.08 -1.30; Ta -1.33 3.04 0.57; N 0.41 3.42 -0.55; Ta -1.82 0.52 3.00; Ta 0.58 -0.28 -3.50"}, "moving_most_across_the_top": "the guest", "at_the_end": {"neighbours": {"Ta": {"count": 10, "shortest_Å": 2.56, "mean_Å": 2.82}}, "charge_e": -1.86, "volume_Å³": 22.7, "moment_μB": 0.0}, "jump_Å": 2.74, "neighbours_left_behind": 5, "other_atoms_that_moved_over_1_Å": ["Ta 2.1", "Ta 1.6"], "band": [[0.0, 0.0], [0.4, 0.38], [0.7, 0.53], [0.7, 0.54], [0.8, 0.43], [1.1, 0.75], [1.8, 1.63], [2.2, 1.46], [2.3, 1.31], [2.4, 1.17], [2.7, 1.07]], "other_bands'_tops_eV": ["1.63", "2.74 (unfinished)", "2.89 (unfinished)"], "moved_with_spin": false, "rise_in_the_cell's_pressure_from_start_to_top_GPa": -0.21}}, {"cell": 3, "took_the_site_of_a_host_atom": "Ta", "solution_energy_eV": {"r²SCAN": -0.17, "PBEsol": 0.07, "RPBE": 0.02}, "barrier_eV": {"PBEsol": 2.38, "RPBE": 2.31}, "top_over_the_element_eV": {"PBEsol": 2.45, "RPBE": 2.33}, "end_over_start_eV": {"PBEsol": 2.1, "RPBE": 2.08}, "log10_of_the_hop's_rate_per_s": {"100 °C": {"r²SCAN": -21.1, "PBEsol": -19.3, "RPBE": -18.3, "spread": 2.8}, "400 °C": {"r²SCAN": -5.7, "PBEsol": -4.7, "RPBE": -4.2, "spread": 1.5}}, "in_r²SCAN": {"start's_distance_from_the_void_Å": 2.6, "at_the_start": {"neighbours": {"Ta": {"count": 11, "shortest_Å": 2.54, "mean_Å": 2.95}}, "charge_e": -1.55, "volume_Å³": 22.4, "moment_μB": 0.0, "atoms_near": "Ta -0.79 -2.40 -0.25; Ta 0.41 1.47 -2.05; Ta -1.22 0.71 2.19; Ta -2.44 0.72 -1.00; Ta 2.70 0.49 -0.58; Ta 1.04 2.67 0.60; Ta 1.34 -1.44 -2.19; Ta 2.17 -2.08 0.49; Ta 2.18 0.40 2.16; N 0.60 1.77 2.64; N 0.49 -3.07 1.34; N -1.70 1.03 -2.98"}, "host_atoms_displaced_over_1_Å_at_the_start": {"Ta": 3}, "rise_in_the_cell's_pressure_on_insertion_GPa": 1.88, "estimated_change_at_a_relaxed_volume_eV": {"solution_energy": -0.08, "barrier": -0.08}, "at_the_top": {"neighbours": {"N": {"count": 1, "shortest_Å": 2.08, "mean_Å": 2.08}, "Ta": {"count": 9, "shortest_Å": 2.52, "mean_Å": 2.86}}, "charge_e": -1.03, "volume_Å³": 20.6, "moment_μB": 0.0, "atoms_near": "N 0.49 -1.99 -0.36; Ta -1.12 2.22 0.39; Ta -0.98 -0.40 -2.34; Ta 1.23 -0.24 2.26; Ta 2.18 -0.92 -1.22; Ta -1.20 -2.15 1.01; Ta 2.12 1.74 0.59; Ta -3.05 -0.09 -0.49; Ta -1.25 0.11 3.04; N -2.77 -0.78 1.58; N 0.62 3.22 1.00; Ta 1.99 -2.75 0.95"}, "moving_most_across_the_top": "Ta, 2.5 Å from the guest", "at_the_end": {"neighbours": {"N": {"count": 1, "shortest_Å": 2.04, "mean_Å": 2.04}, "Ta": {"count": 10, "shortest_Å": 2.48, "mean_Å": 2.92}}, "charge_e": -1.0, "volume_Å³": 20.6, "moment_μB": 0.0}, "jump_Å": 2.24, "neighbours_left_behind": 5, "other_atoms_that_moved_over_1_Å": ["Ta 1.0"], "band": [[0.0, 0.0], [0.1, 0.23], [0.5, 1.08], [0.8, 1.48], [1.3, 2.04], [1.7, 2.29], [1.9, 2.53], [2.1, 2.61], [2.2, 2.54], [2.3, 2.39], [2.2, 2.32]], "other_bands'_tops_eV": ["2.64", "2.64", "2.74", "3.15 (unfinished)", "3.17 (unfinished)", "3.19 (unfinished)"], "moved_with_spin": false, "rise_in_the_cell's_pressure_from_start_to_top_GPa": 0.77}}], "run_times": ["a search for paths on the learned potential PET-MAD-S 1.6 (101 atoms): 2,654 s on 16 vCPUs (Intel Xeon).", "r²SCAN relaxations and elastic bands in our DFT code, for a guest in a void, 18 runs (101 atoms): 32 to 177 s each on one H100.", "searches for saddles and their ends with a learned potential, and not DFT, 8 runs (101 atoms): 23 to 112 s each on one shared H100.", "a search for paths on the learned potential PET-MAD-S 1.6, 2 runs (101 atoms): 889 to 1,189 s each on 4 vCPUs (AMD EPYC).", "searches for lower electronic states, and single points in r²SCAN, PBEsol and RPBE, in our DFT code, 7 runs (100 to 101 atoms): 65 to 181 s each on one H100.", "r²SCAN relaxation of an element's crystal in our DFT code (2 atoms): 13 s on 8 vCPUs (AMD EPYC).", "PBEsol relaxation of an element's crystal in our DFT code (2 atoms): 9 s on 8 vCPUs (AMD EPYC).", "RPBE relaxation of an element's crystal in our DFT code (2 atoms): 10 s on 8 vCPUs (AMD EPYC).", "searches for lower electronic states, and single points in r²SCAN, PBEsol and RPBE, in our DFT code, 2 runs (100 atoms): 51 to 53 s each on one H200."]}